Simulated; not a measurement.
{"formula": "GaAl2N3", "space_group": "Cc", "property": "point defect", "of": {"defect": "interstitial Al"}, "method": {"name": "HSE06 supercell at one k-point, with the atoms held where r²SCAN left them after a search in PBEsol, and corrected for its size", "program": "VASP 6.6.1, with our DFT code for the band gap and the permittivities, and pydefect 0.10.1 for the correction"}, "notes": ["Charges from +3 to −1 were calculated, in a supercell of 96 atoms whose images lie 10.8 Å apart. There, at one mean-value k-point, away from Γ, VASP relaxed twelve defect structures with PBEsol, and then, with r²SCAN, the best at each charge that the defect held. A relaxation stops, often at its first step in the second functional, once it is predicted to gain under 4 meV more in the first or 8 meV in the second, and that gain is counted. One that runs out of steps may have up to 50 meV left. The size correction (after Kumagai and Oba) uses a static permittivity of 8.5 to 8.6 by axis.", "Each charge's spin was chosen at a k-point that splits degenerate levels, and in PBEsol unless another came close there, so a higher one may be the true one. Only its likeliest places were calculated, so a lower one may have been missed. Only the nearest neighbours are listed, so longer bonds may be left out.", "The remaining notes are on the crystal's structure and ground state.", "The gap in r²SCAN is typically 20 to 30% too narrow, by our tests."], "caution": "Some of these results are doubtful; see the notes after them.", "structure": {"cell": {"a": 5.403, "b": 9.359, "c": 5.404, "beta": 109.48}, "sites": [["Ga", "4a", 0, 0.0844, 0], ["Al", "4a", 0, 0.2512, 0.4998], ["Al", "4a", 0.4993, 0.0831, 0.4998], ["N", "4a", 0.3692, 0.4123, 0.118], ["N", "4a", 0.3716, 0.245, 0.6281], ["N", "4a", 0.3837, 0.083, 0.1286]], "relaxed_in": "r²SCAN", "starting_structure": "a calculated one from the Alexandria database"}, "values": {"host_band_gap_eV": 4.57, "stable_charges": [3, 1, 0], "transition_levels": [{"charges": "+3/+1", "above_valence_band_eV": 3.44, "below_conduction_band_eV": 1.13}, {"charges": "+1/0", "above_valence_band_eV": 4.15, "below_conduction_band_eV": 0.42}]}, "ground_state": {"method": "r²SCAN", "program": "our DFT code", "energy_above_hull_meV_per_atom": 18, "magnetic_order": "none"}, "notes_on_the_results": {"notes": ["VASP then ran HSE06 on five of the defect's structures and on the perfect cell, with the atoms held. Those are the states that were stable in r²SCAN or might become so, and the hybrid hasn't tested any other charge. The valence-band top is the perfect cell's highest level, moved by r²SCAN's step from its k-point to the true top, and the gap of 4.6 eV is HSE06's by our DFT code.", "As the Fermi level rises through the gap, the defect's charge goes from +3 to +1, then 0. (+3/+1) lies 3.44 eV above the valence-band top and 1.13 eV below the conduction-band bottom. It takes more than one electron at once (negative U), and there the charge +2 lies 0.22 eV higher. (+1/0) lies 4.15 eV above the valence-band top and 0.42 eV below the conduction-band bottom. No negative state was found to be stable in the gap (though the crossing (0/−1) lies only 0.15 eV inside the conduction band).", "Counting from the valence-band top, the study from r²SCAN's energies, in the same gap, has (+3/+1) at 3.47 eV; (+1/0) at 4.16 eV.", "At a charge of +3, it has 4 N at 1.82 Å. At a charge of +1, it has 4 N at 1.89 to 2.01 Å and 1 Ga at 2.22 Å. At a charge of 0, with one unpaired electron and 43% of the atoms' spin on one Ga, it has 4 N at 1.87 to 2.10 Å and 1 Ga at 2.24 Å.", "HSE06 often makes so wide a gap too narrow, by a few tenths of an eV or, in the widest, by over 2 eV, so levels may lie further from one edge or both than is given, and one just inside the true gap may be missed.", "The remaining notes are on the crystal's structure and ground state.", "Another structure of this formula, one from the Materials Project in space group Cm, lies 12 meV per atom below the crystal."], "on_the_method": {"known_error": "This sort of defect wasn't checked systematically, but donors' levels deeper than 0.1 eV were 0.3 eV from measured ones on average, and anion vacancies' 0.5 eV."}}, "run_times": {"this_property": ["Our DFT code, r²SCAN single point (12 atoms, 80 k-points): 8 s on 4 vCPUs (AMD EPYC).", "Our DFT code, HSE06 single point with band energies (12 atoms, 36 k-points, bands at 1 k-point): 21 s on 16 vCPUs (AMD EPYC).", "Our DFT code, r²SCAN single point with band energies (12 atoms, 135 k-points, bands at 4 k-points): 12 s on 4 vCPUs (AMD EPYC).", "Our DFT code, r²SCAN DFPT Γ-point phonons, permittivity and Born charges with their ground state (12 atoms, 80 k-points, further k-points of its own for the field's response): 26 s on 16 vCPUs (AMD EPYC).", "pydefect, finite-size charge corrections, 18 runs: 2 to 6 s each on 4 vCPUs, summing to 45 s.", "Its runs, timed or not, include those on the perfect crystal, and the semilocal search for the defect's structures."]}}